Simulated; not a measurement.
{"formula": "LiCoPO4", "space_group": "Pnma", "property": "refractive index and optical absorption", "method": {"name": "r²SCAN+U by independent particles, moved to HSE06's gap, without excitons, local fields, phonons or spin–orbit coupling", "program": "dft", "known_error": "We have no test on magnets, and in our tests on 54 other crystals with direct gaps over 1.2 eV, it missed the refractive index measured below the gap by 3% on average."}, "notes": ["In a magnet one shift for all transitions is crude, and those within an ion's own shell, which colour many such crystals, are missing.", "The onsets share the error of HSE06's gap. In our tests on 44 magnetic insulators of 3d metals, HSE06 missed the measured gap, mostly an edge of absorption, by 0.7 eV on average, and was usually too wide.", "The remaining notes are on the crystal's structure and ground state.", "In our tests on oxides, the gap in r²SCAN with a U missed measured ones by 0.5 eV on average, and was about as often too wide as too narrow.", "r²SCAN+U can choose the wrong magnetic order, or give one to a crystal that really has none."], "structure": {"cell": {"a": 10.178, "b": 5.926, "c": 4.704}, "sites": [["Li", "4a", 0, 0, 0], ["Co", "4c", 0.2189, 0.25, 0.4796], ["P", "4c", 0.4049, 0.25, 0.916], ["O", "4c", 0.0454, 0.25, 0.7073], ["O", "4c", 0.402, 0.25, 0.2393], ["O", "8d", 0.1662, 0.5441, 0.2781]], "relaxed_in": "r²SCAN+U (U = 2.3 eV on Co)", "starting_structure": "a measured one from the Crystallography Open Database"}, "values": {"refractive_index_at_long_wavelengths": 1.7, "electronic_permittivity": 2.89, "refractive_index_at_589_nm": 1.72, "birefringence_at_long_wavelengths": 0.008, "birefringence_at_589_nm": 0.007, "abbe_number": 60, "onset_of_direct_absorption_at_1_per_μm_eV": 5.16, "onset_above_band_gap_eV": 0.6, "onset_of_direct_absorption_at_10_per_μm_eV": 6.49, "direct_absorption_at_589_nm_per_μm": 0, "efficiency_of_an_ideal_solar_cell_0.5_μm_thick_by_direct_absorption_percent": 0.0}, "measured": ["The measured optical gap is 4.6 eV, the main edge, above weaker absorption in the visible, at an unstated temperature, by diffuse reflectance, on a powder, taken here to be of the form with space group Pnma (quoted by Zhang et al., Journal of Physics: Energy, 2021).", "A measured optical gap includes the effect of vibrations, which usually narrow it, by as much as 1 eV in the widest gaps. The exciton's binding lowers it too, and only some calculations include that. It can lie above a calculated one where the gap is indirect or forbidden, or where it is read from a Tauc plot, which depends on the kind of transition that is assumed."], "ground_state": {"method": "r²SCAN+U", "program": "dft", "energy_above_hull_meV_per_atom": 0, "magnetic_order": "antiferromagnetic"}, "notes_on_the_results": {"notes": ["Every transition is moved up by 1.17 eV, which makes the least direct gap 4.56 eV, as in HSE06. That is also its band gap.", "The transition across r²SCAN+U's least direct gap, at Γ, is forbidden or nearly so: its Kane energy 2|p|²/m is under 0.01 eV. No transition at that point up to 3.0 eV higher has a mean Kane energy of 1 eV.", "Direct absorption that is under 1 per μm, but can still matter in a thick piece, begins at the least direct gap of 4.56 eV.", "Some polarisation reaches 1 per μm at 4.84 eV, and at 5.20 eV all of them do, a spread of 0.36 eV. By axis, it is first reached at 5.14 eV along a, 4.84 eV along b and 5.17 eV along c. In between, the strongest absorption falls back to 0.38 per μm, at 5.12 eV.", "Up to 12 eV, the mean ε₂, smoothed by 0.1 eV, has peaks of 0.46 at 5.6 eV and 1.1 at 8.2 eV."]}, "run_times": {"this_property": ["HSE06 single point with band energies (28 atoms, 16 k-points, bands at 4 k-points, spin-polarised): 57 s on 16 vCPUs (AMD EPYC).", "r²SCAN+U single point with independent-particle optics (28 atoms, 144 k-points, 72-point k-mesh for the optics, 187 bands, k·p interpolation between the k-points, spin-polarised): 1.8 min on 16 vCPUs (AMD EPYC).", "r²SCAN+U single point with independent-particle optics (28 atoms, 144 k-points, 1 k-point for the optics, 60 empty bands, spin-polarised): 98 s on 16 vCPUs (AMD EPYC).", "Together these used 70 vCPU-minutes."]}}